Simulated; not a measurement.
{"formula": "Ba2SnO4", "space_group": "I4/mmm", "property": "point defect", "of": {"defect": "Sb on Sn's site"}, "method": {"name": "HSE06 supercell at one k-point, with the atoms held where r²SCAN left them after a search in PBEsol, and corrected for its size", "program": "VASP 6.6.1, with our DFT code for the band gap and the permittivities, and pydefect 0.10.1 for the correction", "known_error": "Twenty donors' levels were 0.13 eV from measured ones on average, but the eight deeper than 0.1 eV were 0.3 off and the worst 1.2."}, "notes": ["Charges from +1 to −1 were calculated, in a supercell of 63 atoms whose images lie 11.1 Å apart. There, at one k-point, VASP relaxed eight defect structures with PBEsol, and then, with r²SCAN, the best at each charge that the defect held. A relaxation stops, often at its first step in the second functional, once it is predicted to gain under 4 meV more in the first or 8 meV in the second, and that gain is counted. One that runs out of steps may have up to 50 meV left. The size correction (after Kumagai and Oba) uses a static permittivity of 12.9 to 19.6 by axis.", "VASP then ran HSE06 on four of the defect's structures and on the perfect cell, with the atoms held. Those are the states that were stable in r²SCAN or might become so, and the hybrid hasn't tested any other charge. The valence-band top is the perfect cell's highest level, moved by r²SCAN's step from its k-point to the true top, and the gap of 4.4 eV is HSE06's by our DFT code. These values leave out spin–orbit coupling, which hardly changes the ground state's gap.", "Only the nearest neighbours are listed, so longer bonds may be left out.", "The remaining notes are on the crystal's structure and ground state.", "The gap in r²SCAN is typically 20 to 30% too narrow, by our tests."], "caution": "Some of these results are doubtful; see the notes after them.", "structure": {"cell": {"a": 4.159, "c": 13.311}, "sites": [["Ba", "4e", 0, 0, 0.3538], ["Sn", "2a", 0, 0, 0], ["O", "4c", 0, 0.5, 0], ["O", "4e", 0, 0, 0.1552]], "relaxed_in": "r²SCAN", "starting_structure": "a measured one from the Crystallography Open Database"}, "values": {"host_band_gap_eV": 4.37, "stable_charges": null, "transition_levels": [{"charges": "+1/-1", "above_valence_band_eV": null, "below_conduction_band_eV": null}]}, "ground_state": {"method": "r²SCAN", "program": "our DFT code", "energy_above_hull_meV_per_atom": 0, "magnetic_order": "none"}, "notes_on_the_results": {"notes": ["As the Fermi level rises through the gap, the defect's charge seems to go from +1 to −1. (+1/−1) isn't settled: at a charge of 0, the study in r²SCAN traps its electron, and the hybrid binds it less than that study does, and by under 0.6 eV if at all, on a structure from that study. Whatever that state's energy, the charges +1 and −1 cross 4.02 eV above the valence-band top and 0.35 eV below the conduction-band bottom, so the donor level is at least that deep. The charge of −1 may not be stable at all, since the state at a charge of 0 may lie lower.", "Counting from the valence-band top, the study from r²SCAN's energies, in the same gap, has (+1/0) at 3.71 eV; (0/−1) unsettled at 4.30 eV. Not all of that study's levels are settled.", "At a charge of +1, it has 6 O at 1.99 to 2.02 Å, where Sn had 6 O at 2.08 Å. At a charge of −1, it has 6 O at 2.16 to 2.25 Å, where Sn had 6 O at 2.08 Å.", "The study in r²SCAN traps an electron 0.66 eV from the conduction-band bottom, at a charge of 0. Methods can differ by half an eV or more on such a carrier, even on one structure.", "These further numbers aren't settled. A state at a charge of 0 isn't counted, since a carrier is bound less than in the study in r²SCAN. If it is counted, then by HSE06's own states, at +1, 0 and −1, the metastable (+1/0) lies 0.15 eV below the conduction-band bottom.", "HSE06 often makes so wide a gap too narrow, by a few tenths of an eV or, in the widest, by over 2 eV, so levels may lie further from one edge or both than is given, and one just inside the true gap may be missed."]}, "run_times": {"this_property": ["Our DFT code, r²SCAN single point (7 atoms, 72 k-points): 4 s on 4 vCPUs (Intel Xeon).", "Our DFT code, HSE06 single point with band energies (7 atoms, 75 k-points, bands at 4 k-points): 42 s on 16 vCPUs (Intel Xeon).", "Our DFT code, r²SCAN single point with band energies (7 atoms, 147 k-points, bands at 4 k-points): 4 s on 4 vCPUs (Intel Xeon).", "Our DFT code, r²SCAN DFPT Γ-point phonons, permittivity and Born charges with their ground state (7 atoms, 72 k-points, 72-point k-mesh for the field's response in a reduced basis): 4.4 min on 4 vCPUs (Intel Xeon).", "pydefect, finite-size charge corrections, 14 runs: 2 to 3 s each on 4 vCPUs, summing to 33 s.", "Its runs, timed or not, include those on the perfect crystal, and the semilocal search for the defect's structures."]}}